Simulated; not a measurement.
{"material": "P-3m1 PtSe₂(0001) on Cmcm BaPd(010)", "family": "joints between two conductors", "design": {"substrate": "BaPd", "film": "PtSe2", "fit": 1}, "method": "One abrupt interface between two stoichiometric slabs in vacuum, at 0 K, with the film strained to the substrate. Indices are on the axes of each space group's standard setting. Each crystal was relaxed beforehand in r²SCAN+rVV10 in VASP. The learned potential PET-MAD ranked its faces and endings, and with D3 chose the arrangement, and but for magnetic metals and some other magnets set the film's thinning and inner displacements and each slab's far face, which DFT holds as they are. r²SCAN+rVV10 in our DFT code (PAW, 480 eV, dipole correction) relaxed up to 6 Å on each side of the interface, and the same atoms of each slab alone, for up to three pairs of endings. The values are those of the pair with the highest work of separation less the cost of its two cuts, which is the potential's less what the bare slabs gain in DFT.", "check_against_measurements": {"summary": "The works were compared with published values for 30 pairs. The 6 pairs of solid elements, whose values rest on estimated surface energies, were 0.27 J/m² off (root mean square), but the 24 of a metal on a carbide, nitride or boride, mostly measured as liquid drops and then raised by 28% (the median by which the solid metals' calculated surface energies exceed their liquids' measured surface tensions), were 1.3 J/m² too high on average, and their differences hardly beat predicting none (1.15 against 1.26 J/m²). The work functions of 41 faces, nearly all of elements, were 0.31 eV off, and 0.11 eV too low on average. Works between other compounds, and the distance, are unchecked. About a fifth of the library was added after this comparison: most of its magnets, ordered alloys and semimetals, every crystal of over 24 atoms, and those with Pr, Nd or a noble gas.", "properties": {"work of separation": {"bar": "missed, with an error in a change of 1.18 J/m², against a bar of 0.45 and 1.44 for predicting no change", "least_change_taken_as_resolved": "1.45 J/m²"}, "contact potential": {"bar": "missed, with an error in a change of 0.41 eV, against a bar of 0.30 and 0.82 for predicting no change", "least_change_taken_as_resolved": "0.45 eV"}}}, "warnings": ["Nothing tests how far the two crystals would react in time, or whether this interface could be grown. Other faces, endings or oxygen contents can give very different values."], "caution": "Some of these results are doubtful; see the notes after them.", "substrate": {"formula": "BaPd", "space_group": "Cmcm", "lattice_lengths_A": [4.395, 11.812, 4.611], "face": "(010)", "cells_in_the_ending": 1, "outer_planes_before_relaxing": "Ba, Pd at 0.8 Å, Pd at 2.5 Å", "on_the_relaxed_bare_face": "each element's outermost atom lies at a depth of 0.0 Å for Ba and 1.0 Å for Pd", "bare_work_function_eV": 2.15}, "film": {"formula": "PtSe2", "space_group": "P-3m1", "lattice_lengths_A": [3.73, 3.73, 5.346], "face": "(0001)", "cells_in_the_ending": 1, "outer_planes_before_relaxing": "Se, Pt at 1.3 Å, Se at 2.6 Å", "on_the_relaxed_bare_face": "each element's outermost atom lies at a depth of 0.0 Å for Se and 1.3 Å for Pt", "note": "The lattice lengths are the unstrained crystal's, and the bare levels the strained film's.", "bare_work_function_eV": 4.95}, "fit": "5 cells of PtSe₂(0001) on 3 of BaPd(010), with [1-100] along [10-1], in 60.8 Å² and 69 atoms; the film is strained by +3.6% and −2.6% in the plane and −0.4% along its normal", "values": {"work_of_separation_J_per_m2": 0.99, "shortest_distance_across_A": 3.17, "contact_potential_eV": 2.81}, "standard_errors": {"contact_potential_eV": 0.09}, "definitions": {"work_of_separation_J_per_m2": "The energy to part the interface into two relaxed slabs, with the film still strained.", "shortest_distance_across_A": "The shortest distance between an atom of the substrate and one of the film.", "contact_potential_eV": "The film's work function less the substrate's, on the bare faces that join.", "standard_errors": "Rough allowances for tied endings, a field in a slab, charge in r²SCAN's bands or a semimetal's gap on the k-mesh. They aren't statistical, and leave out the method's own error."}, "search": ["the learned potential PET-MAD, with D3's dispersion, relaxed 32 placings, and has a work of separation of 1.23 J/m² for this one", "BaPd ends, before relaxing and in one cell of its face, in Ba, Pd at 0.8 Å, Pd at 2.5 Å", "PtSe₂ ends, before relaxing and in one cell of its face, in Se, Pt at 1.3 Å, Se at 2.6 Å"], "other_endings": [], "bonding": "shortest distance across 3.17 Å (Se–Ba, the film's atom first); contacts within 1.17 times their covalent radii and 0.7 Å of both atoms' shortest: Se–Ba 13.2 per nm² at 3.17–3.67 Å", "structure": {"cell_A": [[4.395, 4.611, 0.0], [-8.789, 4.611, 0.0], [0.0, 0.0, 38.4]], "symbols": "Ba Pd Pd Ba Ba Pd Pd Ba Ba Pd Pd Ba Ba Pd Pd Ba Ba Pd Pd Ba Ba Pd Pd Ba Se Pt Se Se Pt Se Se Pt Se Se Pt Se Se Pt Se Se Pt Se Se Pt Se Se Pt Se Se Pt Se Se Pt Se Se Pt Se Se Pt Se Se Pt Se Se Pt Se Se Pt Se", "substrate_atoms": 24, "positions_from_the_learned_potential_A": [[-2.2, 5.77, 6.76], [-4.4, 8.08, 7.74], [-4.39, 5.77, 9.24], [-6.59, 3.46, 10.08], [-4.4, 5.77, 12.63], [-6.59, 3.48, 13.41], [-2.23, 5.75, 14.8], [-4.44, 3.31, 16.0], [-6.59, 5.77, 6.76], [-0.0, 3.47, 7.74], [0.0, 1.16, 9.24], [2.19, 3.46, 10.08], [0.01, 1.16, 12.62], [2.2, 3.47, 13.42], [-6.55, 5.8, 14.84], [-4.31, 8.21, 16.01], [-2.2, 1.16, 6.76], [-4.4, 3.47, 7.74], [0.0, 5.77, 9.24], [-2.2, 3.46, 10.08], [-0.0, 5.75, 12.61], [-2.21, 3.44, 13.41], [2.2, 5.75, 14.83], [-0.03, 3.47, 16.01], [-1.48, 5.45, 31.64], [-0.9, 3.34, 30.34], [0.56, 4.91, 29.06], [-1.51, 5.66, 26.38], [-0.93, 3.54, 25.08], [0.54, 5.11, 23.79], [-1.5, 5.88, 21.16], [-0.92, 3.76, 19.83], [0.55, 5.36, 18.52], [-4.11, 8.21, 31.64], [-3.53, 6.1, 30.34], [-2.07, 7.68, 29.06], [-4.14, 8.43, 26.38], [-3.56, 6.31, 25.08], [-2.1, 7.87, 23.79], [-4.18, 8.61, 21.19], [-3.58, 6.52, 19.87], [-6.54, 3.5, 18.56], [-4.99, 4.53, 31.64], [-4.41, 2.41, 30.34], [-2.95, 3.99, 29.06], [-5.02, 4.74, 26.38], [-4.44, 2.62, 25.08], [-2.98, 4.18, 23.79], [-5.02, 4.93, 21.18], [-4.44, 2.85, 19.84], [-2.95, 4.45, 18.54], [-2.36, 1.76, 31.64], [2.62, 4.26, 30.34], [-0.31, 1.22, 29.06], [-2.39, 1.97, 26.38], [2.59, 4.46, 25.08], [-0.34, 1.42, 23.79], [-2.39, 2.19, 21.16], [2.56, 4.66, 19.88], [-0.35, 1.55, 18.55], [1.16, 2.68, 31.64], [-7.05, 5.18, 30.34], [-5.59, 6.76, 29.06], [1.13, 2.89, 26.38], [-7.08, 5.38, 25.08], [-5.62, 6.95, 23.79], [1.09, 3.1, 21.18], [-7.11, 5.57, 19.9], [-5.7, 7.13, 18.61]], "relaxed_positions_A": [[-2.2, 5.77, 6.76], [-4.4, 8.08, 7.74], [-4.39, 5.77, 9.24], [-6.59, 3.46, 10.08], [-4.4, 5.77, 12.64], [-6.59, 3.47, 13.44], [-2.23, 5.75, 14.84], [-4.44, 3.31, 16.05], [-6.59, 5.77, 6.76], [-0.0, 3.47, 7.74], [0.0, 1.16, 9.24], [2.19, 3.46, 10.08], [0.01, 1.16, 12.62], [2.19, 3.47, 13.44], [-6.55, 5.79, 14.87], [-4.34, 8.2, 16.04], [-2.2, 1.16, 6.76], [-4.4, 3.47, 7.74], [0.0, 5.77, 9.24], [-2.2, 3.46, 10.08], [-0.01, 5.76, 12.61], [-2.21, 3.45, 13.42], [2.19, 5.77, 14.85], [-0.05, 3.48, 16.05], [-1.46, 5.47, 31.66], [-0.87, 3.35, 30.36], [0.59, 4.93, 29.08], [-1.49, 5.68, 26.4], [-0.9, 3.56, 25.1], [0.56, 5.12, 23.81], [-1.5, 5.88, 21.24], [-0.92, 3.75, 19.93], [0.55, 5.36, 18.6], [-4.09, 8.23, 31.66], [-3.51, 6.12, 30.36], [-2.05, 7.69, 29.08], [-4.12, 8.44, 26.4], [-3.54, 6.32, 25.1], [-2.08, 7.89, 23.81], [-4.17, 8.61, 21.28], [-3.58, 6.52, 19.98], [-6.54, 3.49, 18.64], [-4.97, 4.54, 31.66], [-4.39, 2.43, 30.36], [-2.93, 4.01, 29.08], [-5.0, 4.75, 26.4], [-4.42, 2.63, 25.1], [-2.96, 4.2, 23.81], [-5.01, 4.93, 21.27], [-4.43, 2.85, 19.94], [-2.95, 4.44, 18.62], [-2.34, 1.78, 31.66], [2.64, 4.27, 30.36], [-0.29, 1.24, 29.08], [-2.37, 1.99, 26.4], [2.61, 4.48, 25.1], [-0.32, 1.44, 23.81], [-2.39, 2.19, 21.24], [2.57, 4.65, 19.98], [-0.33, 1.54, 18.63], [1.18, 2.7, 31.66], [-7.03, 5.2, 30.36], [-5.57, 6.77, 29.08], [1.15, 2.91, 26.4], [-7.06, 5.4, 25.1], [-5.59, 6.97, 23.81], [1.1, 3.11, 21.27], [-7.1, 5.57, 20.02], [-5.69, 7.12, 18.69]], "largest_force_eV_per_A": 0.031}, "notes_on_the_results": {"warnings": ["PtSe₂ has few states at its Fermi level, which its faces, strain or doping can therefore move, and it's calculated without spin–orbit coupling. On this k-mesh its slab shows a gap of 0.18 eV, within which that level is unsure, and the standard errors allow half of it.", "The calculated cell of PtSe₂ differs in shape from its measured one by over 5%, so the fit and the strains may not be the real crystal's."]}, "run_times": ["structure search with the learned potential PET-MAD and D3 (69 atoms): 143 s on 16 vCPUs (AMD EPYC).", "r²SCAN+rVV10 relaxation of a slab in our DFT code, 2 runs (45 to 69 atoms): 28 to 256 s each on 16 vCPUs (AMD EPYC, Intel Xeon).", "r²SCAN+rVV10 single point of a slab in our DFT code, 2 runs (45 to 69 atoms): 228 to 291 s each on 16 vCPUs (AMD EPYC, Intel Xeon).", "r²SCAN+rVV10 relaxation of a slab in our DFT code (24 atoms): 37 s on 16 vCPUs (AMD EPYC).", "r²SCAN+rVV10 single point of a slab in our DFT code (24 atoms): 242 s on 16 vCPUs (Intel Xeon)."]}